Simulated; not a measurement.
{"formula": "Ba(NH3)(BH4)2", "space_group": "Pnma", "property": "band gap", "method": {"name": "HSE06, without phonons or spin–orbit coupling, but for the values that name the coupling", "program": "dft"}, "notes": ["HSE06's band edges were sought on its k-mesh, at points where the ground state's bands lie at or near their edges, and where its own levels pointed to a narrower gap. So a place that symmetry doesn't fix is usually taken from those bands, and is only rough.", "Coordinates of k are in the reciprocal axes of the conventional cell."], "caution": "The crystal's structure or ground state is in some doubt; see the notes after the results.", "structure": {"cell": {"a": 12.733, "b": 5.007, "c": 9.178}, "sites": [["Ba", "4c", 0.1598, 0.25, 0.073], ["B", "4c", 0.228, 0.25, 0.3921], ["B", "4c", 0.4737, 0.25, 0.6603], ["N", "4c", 0.3813, 0.25, 0.0568], ["H", "4c", 0.1334, 0.25, 0.3718], ["H", "4c", 0.244, 0.25, 0.5233], ["H", "4c", 0.3921, 0.25, 0.7296], ["H", "4c", 0.4032, 0.25, 0.9504], ["H", "4c", 0.4503, 0.25, 0.5306], ["H", "8d", 0.0248, 0.0498, 0.8136], ["H", "8d", 0.0852, 0.5877, 0.6039], ["H", "8d", 0.2328, 0.5518, 0.835]], "relaxed_in": "r²SCAN", "starting_structure": "a measured one from the Crystallography Open Database"}, "values": {"band_gap_eV": 7.27, "gap_type": "indirect", "valence_top_at": "near k = (0.3, 0.26, 0)", "conduction_bottom_at": "near k = (0.22, 0, 0)", "least_direct_gap_eV": 7.32, "least_direct_gap_at": "near k = (0, 0.25, 0)", "band_gap_with_spin_orbit_eV": 7.27}, "ground_state": {"method": "r²SCAN", "program": "dft", "energy_above_hull_meV_per_atom": 0, "band_gap_eV": 6.34, "magnetic_order": "none"}, "notes_on_the_results": {"notes": ["Spin–orbit coupling doesn't change the gap in r²SCAN on this structure, and so is taken not to change HSE06's.", "The remaining notes are on the crystal's structure and ground state.", "Its volume ends 5% smaller than in the measured structure from which it began, which is beyond the usual error.", "The crystal's relaxation began in space group P2_12_12_1 with 60 atoms in the primitive cell, and ended within 0.03 Å of the higher symmetry of space group Pnma."], "on_the_method": {"known_error": "In our tests on 19 crystals other than halides to which it gave over 6 eV, HSE06 missed the measured gap, mostly an edge of absorption, by 0.65 eV on average, and was usually too narrow."}}, "run_times": {"this_property": ["HSE06 single point with band energies (60 atoms, 8 k-points, bands at 9 k-points): 34 s on 16 vCPUs (AMD EPYC).", "r²SCAN+SOC single point with band energies (60 atoms, 16 k-points, with a search for the band edges over many further k-points): 47 s on 16 vCPUs (AMD EPYC).", "Together these used 22 vCPU-minutes.", "Of these, the runs added for a study of the band edges with spin–orbit coupling (methods run: r²SCAN+SOC) used 13 vCPU-minutes.", "A calculation may also rest on runs that weren't added for it."]}}